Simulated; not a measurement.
{"formula": "SrLa2F8", "space_group": "Cm", "property": "electronic permittivity and Born charges", "method": {"name": "HSE06 perturbation theory, with the ions held, on the structure from r²SCAN", "program": "dft", "known_error": "In our tests of HSE06 on 19 crystals without moments, the electronic permittivity was typically 2% from the measured one, and at worst 35% too low."}, "notes": ["The indices and the reflectance, at normal incidence, hold well below the gap and above the vibrations, and the polarisability is by Clausius and Mossotti's relation. A single permittivity is a mean over directions, and the single index and the reflectance follow from the mean electronic permittivity. The principal indices are listed lowest first, and the birefringence is their spread.", "Tensors have x along a and y in the plane of a and b, and a Born tensor is that of the atom at its site's listed position, with a row for each direction of the field. An element's sites are numbered in the structure's order.", "The structure's stability wasn't tested in HSE06.", "The remaining notes are on the crystal's structure and ground state.", "The gap of a halide in r²SCAN is typically 25 to 35% too narrow, by our tests."], "structure": {"cell": {"a": 7.289, "b": 10.835, "c": 4.458, "beta": 105.52}, "sites": [["Sr", "2a", 0, 0, 0], ["La", "4b", 0.0111, 0.3204, 0.3853], ["F", "2a", 0.3737, 0, 0.0828], ["F", "2a", 0.6507, 0, 0.6872], ["F", "4b", -0.0016, 0.2322, 0.8763], ["F", "4b", 0.1976, 0.1337, 0.4412], ["F", "4b", 0.3141, 0.3656, 0.2851]], "relaxed_in": "r²SCAN", "starting_structure": "a calculated one from the Alexandria database"}, "values": {"electronic_permittivity": 2.35, "refractive_index": 1.53, "principal_refractive_indices": [1.502, 1.547, 1.551], "birefringence": 0.049, "reflectance_below_the_gap": 0.044, "electronic_polarisability_Å3_per_formula_unit": 12.6, "electronic_permittivity_tensor": [[2.39, 0, -0.02], [0, 2.41, 0], [-0.02, 0, 2.26]], "born_charges_e": [{"site": "Sr", "mean": 2.52, "tensor": [[2.51, 0, 0.13], [0, 2.75, 0], [0.18, 0, 2.3]]}, {"site": "La", "mean": 3.9, "tensor": [[4.1, -0.01, -0.18], [0.01, 4.04, 0.01], [-0.21, 0.05, 3.56]]}, {"site": "F1", "mean": -1.27, "tensor": [[-1.06, 0, -0.21], [0, -1.73, 0], [-0.21, 0, -1.01]]}, {"site": "F2", "mean": -1.29, "tensor": [[-1.01, 0, -0.3], [0, -1.7, 0], [-0.34, 0, -1.15]]}, {"site": "F3", "mean": -1.29, "tensor": [[-0.86, -0.05, 0.27], [-0.05, -1.13, 0.07], [0.29, 0.08, -1.89]]}, {"site": "F4", "mean": -1.29, "tensor": [[-1.71, 0.14, -0.04], [0.16, -1.3, -0.08], [-0.04, -0.05, -0.87]]}, {"site": "F5", "mean": -1.3, "tensor": [[-1.76, 0.07, 0.14], [0.08, -1.27, 0.17], [0.14, 0.16, -0.87]]}]}, "ground_state": {"method": "r²SCAN", "program": "dft", "energy_above_hull_meV_per_atom": 72, "magnetic_order": "none"}, "run_times": {"this_property": ["HSE06 single point (11 atoms, 16 k-points): 10 s on 16 vCPUs (Intel Xeon).", "HSE06 DFPT permittivity and Born charges with their ground state (11 atoms, 16 k-points, further k-points of its own for the field's response): 45 s on 16 vCPUs (Intel Xeon).", "Together these used 15 vCPU-minutes."]}}